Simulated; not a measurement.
{"formula": "Ta2O5", "space_group": "Pmmn", "property": "surface energy and band edges", "of": {"face": "(0 1 0)", "termination": "O, with TaO at 0.49 Å beneath it as cut"}, "method": {"name": "r²SCAN on a slab, with HSE06 for the band edges that are marked so", "program": "dft", "known_error": "In our tests on ten faces, ionisation energies were on average 0.4 eV off in HSE06 and 0.8 in r²SCAN, and up to 1.1 and 1.7 too low (MgO), and seven faces' affinities 0.3 and 0.4 eV off on average, and up to 0.9 and 1.2; the surface energy is untested."}, "notes": ["The band edges are the crystal's own, and leave out the face's states in the gap.", "The cut breaks 13.4 Ta–O (2.20 Å) bonds per nm², for the two new faces together.", "The slab is bare and stoichiometric. A learned potential (PET-OMat) chose its cut and starting positions, from which r²SCAN relaxed it, with its middle held. A reconstruction may have been missed.", "The values leave out spin–orbit coupling.", "The remaining notes are on the crystal's structure and ground state.", "The gap in r²SCAN is typically 20 to 30% too narrow, by our tests."], "caution": "The crystal's structure or ground state is in some doubt; see the notes after the results.", "structure": {"origin_choice": 2, "cell": {"a": 3.837, "b": 13.004, "c": 3.876}, "sites": [["Ta", "4e", 0.25, 0.1041, 0.0299], ["O", "2a", 0.25, 0.25, 0.0062], ["O", "4e", 0.25, 0.1008, 0.5095], ["O", "4e", 0.25, 0.5649, 0.9973]], "relaxed_in": "r²SCAN", "starting_structure": "a calculated one from the Materials Project", "slab": {"atoms": 28, "thickness_A": 26.0, "surface_cell": {"a": 3.84, "b": 3.88, "gamma": 90.0}}}, "values": {"surface_energy_J_per_m2": 0.82, "ionisation_energy_eV": 7.19, "electron_affinity_eV": 4.33, "ionisation_energy_hse06_eV": 7.94, "electron_affinity_hse06_eV": 4.09, "gap_at_face_eV": 1.54, "filled_surface_states_above_valence_top_eV": 1.32, "tensile_surface_stress_averaged_over_directions_N_per_m": 4.4, "outer_atoms_move_out_from_slab_middle_A": {"O": -0.16}}, "measured": ["Measured on Ta2O5 (phase not stated): electron affinity 3.3 eV."], "ground_state": {"method": "r²SCAN", "program": "dft", "energy_above_hull_meV_per_atom": 14, "magnetic_order": "none"}, "notes_on_the_results": {"notes": ["The remaining notes are on the crystal's structure and ground state.", "The crystal lies 14 meV per atom above another structure of this formula, one built by analogy with a form of Nb₂O₅, in space group C2/c."]}, "run_times": {"this_property": ["The learned potential PET-OMat, first guess at the structure, which DFT may not use (14 atoms): 9 s on 4 vCPUs (Intel Xeon).", "The learned potential PET-OMat, screening and relaxations of candidate slabs, 3 runs (at most 128 atoms): from 35 s (1 face) to 7.8 min (12 faces) on 16 vCPUs (AMD EPYC), summing to 9.6 min.", "r²SCAN relaxation in a fixed cell, 6 runs (cell with vacuum): from 7 s (28 atoms, 25 k-points, 4 steps) to 44 s (70 atoms, 10 k-points, 8 steps) on 16 vCPUs, summing to 2.1 min.", "r²SCAN single point, 4 runs (cell with vacuum): from 9 s (28 atoms, 36 k-points) to 26 s (70 atoms, 12 k-points) on 16 vCPUs, summing to 70 s.", "r²SCAN single point, 7 runs: from 8 s (14 atoms, 84 k-points) to 95 s (42 atoms, 12 k-points, cell with vacuum) on 4 vCPUs, summing to 3.0 min.", "r²SCAN single point (14 atoms, 36 k-points, cell with vacuum): 3 s on one H100 GPU.", "r²SCAN single point with band energies, 3 runs (cell with vacuum): from 19 s (28 atoms, 36 k-points, bands at 39 k-points) to 48 s (70 atoms, 12 k-points, bands at 21 k-points) on 16 vCPUs (AMD EPYC), summing to 1.9 min.", "r²SCAN single point with band energies, 2 runs (14 atoms, bands at 1 k-point): 8 s (50 k-points) and 8 s (36 k-points) on 4 vCPUs (AMD EPYC).", "HSE06 single point with band energies (14 atoms, 50 k-points, bands at 2 k-points): 13 s on 16 vCPUs (AMD EPYC).", "HSE06 single point, 3 runs (cell with vacuum): from 35 s (14 atoms, 16 k-points) to 3.9 min (42 atoms, 4 k-points) on 16 vCPUs (AMD EPYC), summing to 7.6 min.", "Together these used 6.3 vCPU-hours and 3 s of an H100.", "These runs were for 3 cuts of its faces together."]}}